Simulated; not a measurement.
{"formula": "Ti2NbMo2", "space_group": "R-3m", "property": "phonon-limited electrical resistivity", "method": {"name": "An attempt at harmonic phonons and their coupling to each spin's electrons by linear response in PBEsol, without spin–orbit coupling", "program": "dft", "known_error": "It leaves out magnons and disorder of the spins, and in our tests it gave 0.24 to 0.79 times the measured resistivities of seven magnets that are ordered at 300 K, and Fe's current a polarisation of 21%, against 77% measured in a film (arXiv:2412.20531)."}, "notes": ["It's in PBEsol since we don't run r²SCAN's linear response on magnets."], "caution": "The crystal's structure or ground state is in some doubt; see the notes after the results.", "values": {"resistivity_300K_microohm_cm": null}, "structure": {"cell": {"a": 4.509, "c": 13.996}, "sites": [["Ti", "6c", 0, 0, 0.2096], ["Nb", "3a", 0, 0, 0], ["Mo", "6c", 0, 0, 0.407]], "relaxed_in": "r²SCAN", "starting_structure": "a calculated one from the Open Quantum Materials Database"}, "ground_state": {"method": "r²SCAN", "program": "dft", "energy_above_hull_meV_per_atom": 0, "magnetic_order": "ferromagnetic", "kind_of_order_is_decided_in_this_method": false}, "notes_on_the_results": {"notes": ["No value is given. PBEsol loses its moments, so the response would be of another state than the ground state's. Either state may be the real one.", "The remaining notes are on the crystal's structure and ground state.", "The magnetic order is undecided, since the lowest states are too close to rank with confidence. DFT often gives a metal weak moments that the real one lacks, so this one's may not be real."]}, "run_times": {"this_property": ["PBEsol single point, 3 runs (5 atoms): from 6 s (100 k-points, spin-polarised) to 15 s (11×11×11 k-mesh, spin-polarised) on 4 vCPUs (Intel Xeon), summing to 31 s.", "PBEsol relaxation (5 atoms, 448 k-points, 6 steps): 11 s on 4 vCPUs (Intel Xeon).", "Together these used 2.8 vCPU-minutes."]}}